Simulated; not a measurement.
{"formula": "LiTl4Ni4O12", "space_group": "P1", "property": "Bader charges", "method": {"name": "r²SCAN+U (U = 2.4 eV on Ni), with Bader's analysis of the density", "program": "our DFT code", "known_error": "In our tests on over 100 crystals, our DFT code's and VASP's mean charges of an element differed by 0.01 e in the median, and by about 0.3 e at most, in perchlorates, where our DFT code's match a calculation with all the electrons."}, "notes": ["Sites are numbered by element in the order of the structure's list, and are given only where an element's atoms differ by 0.05 e or more.", "A Bader charge is not an oxidation state: in a salt it's usually smaller, and in an alloy it also counts how the atoms share the space.", "Our own script averages the atoms' charges, and gives any maximum of the density on a bond between two like atoms of a non-metal or metalloid to those atoms.", "The values leave out spin–orbit coupling.", "The remaining notes are on the crystal's structure and ground state.", "In our tests on oxides of divalent Mn or Ni, the gap in r²SCAN with a U was mostly too narrow, by up to 1.8 eV.", "r²SCAN+U can choose the wrong magnetic order, or give one to a crystal that really has none."], "values": {"mean_charges_e": {"Li": 0.86, "Tl": 1.61, "Ni": 1.42, "O": -1.08}, "charges_of_unlike_sites_e": {"Tl1": 1.6, "Tl2": 1.56, "Tl3": 1.64, "Tl4": 1.66, "Ni1": 1.43, "Ni2": 1.44, "Ni3": 1.42, "Ni4": 1.38, "O1": -1.05, "O2": -1.04, "O3": -1.12, "O4": -1.08, "O5": -1.06, "O6": -1.08, "O7": -1.05, "O8": -1.13, "O9": -1.14, "O10": -1.06, "O11": -1.1, "O12": -1.09}, "mean_basin_volumes_Å3": {"Li": 2.3, "Tl": 14.8, "Ni": 8.0, "O": 11.1}}, "structure": {"cell": {"a": 5.285, "b": 5.483, "c": 7.829, "alpha": 87.92, "beta": 87.5, "gamma": 89.52}, "sites": [["Li", "1a", -0.0012, -0.0074, 0.0016], ["Tl", "1a", 0.1255, 0.0584, 0.6694], ["Tl", "1a", 0.179, 0.2027, 0.2258], ["Tl", "1a", 0.6113, 0.6759, 0.1749], ["Tl", "1a", 0.6559, 0.5581, 0.684], ["Ni", "1a", 0.1295, 0.5914, 0.9321], ["Ni", "1a", 0.1438, 0.6268, 0.443], ["Ni", "1a", 0.613, 0.1199, 0.9326], ["Ni", "1a", 0.6498, 0.1182, 0.4358], ["O", "1a", 0.0202, 0.5739, 0.1708], ["O", "1a", 0.2506, 0.6568, 0.6996], ["O", "1a", 0.3341, 0.9263, 0.009], ["O", "1a", 0.3371, 0.9167, 0.3922], ["O", "1a", 0.4199, 0.4162, 0.0009], ["O", "1a", 0.4419, 0.4353, 0.3829], ["O", "1a", 0.5262, 0.1629, 0.6925], ["O", "1a", 0.7533, 0.0686, 0.1743], ["O", "1a", 0.8324, 0.7841, 0.8794], ["O", "1a", 0.8565, 0.8218, 0.5033], ["O", "1a", 0.9241, 0.286, 0.8688], ["O", "1a", 0.9514, 0.3326, 0.4883]], "relaxed_in": "r²SCAN+U (U = 2.4 eV on Ni)", "starting_structure": "a calculated one from the Alexandria database"}, "ground_state": {"method": "r²SCAN+U", "program": "our DFT code", "energy_above_hull_meV_per_atom": 128, "magnetic_order": "ferromagnetic"}, "run_times": {"this_property": ["Our DFT code, r²SCAN+U single point with Bader charges (21 atoms, 196 k-points, spin-polarised): 3.8 min on 16 vCPUs (Intel Xeon)."]}}